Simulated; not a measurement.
{"formula": "KLiAgI3", "space_group": "P2_1/m", "property": "orbital make-up of the electronic states", "method": {"name": "r²SCAN+rVV10, with Löwdin's projections of the states", "program": "our DFT code", "known_error": "In our tests on 61 crystals, our DFT code and VASP agreed within 0.05 eV on a centre and 1 point on a share nine times in ten, but another choice of orbitals often changes a share by 10 to 60% of itself, and typically moves a centre by 0.1 eV, or by 0.3 for an early metal's d and 0.7 for a metal's p."}, "notes": ["Our DFT code projects the states on free atoms' orbitals, made orthogonal by Löwdin's method, and our own script averages over energy, so counts and shares are approximate.", "A shell's centre is the mean energy of the middle 80% of its filled states, over all its element's atoms, and its marks are the means around their 10% and 90% points. Its count includes its share of the bonds, so a formally empty shell has one too.", "Energies are from the valence-band top, and states are counted down to −12 eV, or −17 for K 3p and I 5p. A shell may have gaps between its marks, so its centre is a mean and needn't be a level. Weight in a distant band can pull a mark far out, and the centre too.", "The shares of the highest filled and the lowest empty state are means over any states that are degenerate with them. Those within 0.3 eV can differ, since a flatter band nearby can outweigh that state.", "These states are calculated without spin–orbit coupling, which would split I 5p.", "The remaining notes are on the crystal's structure and ground state.", "r²SCAN+rVV10 puts Cu's and Ag's filled d levels too high, so such a compound's gap is typically 1 to 2 eV too narrow, and can close.", "With spin–orbit coupling a gap in r²SCAN+rVV10 is usually too narrow, so it needn't be nearer the real one than the gap without."], "caution": "Some of these results are doubtful; see the notes after them.", "values": {"filled_shells": {"K 3p": {"electrons_per_atom": 6.0, "centre_eV": -13.23, "lower_mark_eV": -13.3, "upper_mark_eV": -13.1}, "Ag 4d": {"electrons_per_atom": 10.0, "centre_eV": -2.66, "lower_mark_eV": -3.5, "upper_mark_eV": -1.0}, "I 5p": {"electrons_per_atom": 5.6, "centre_eV": -1.67, "lower_mark_eV": -3.2, "upper_mark_eV": -0.4}}, "shares_within_0.3_eV_of_the_valence_band_top_percent": {"I 5p": 76, "Ag 4d": 22, "the rest": 2}, "shares_within_0.3_eV_of_the_conduction_band_bottom_percent": {"I 5p": 18, "Ag 4d": 1, "the rest": 82}, "shares_of_the_highest_filled_state_percent": {"I 5p": 78, "Ag 4d": 21, "the rest": 1}, "shares_of_the_lowest_empty_state_percent": {"I 5p": 13, "Ag 4d": 1, "the rest": 87}}, "structure": {"cell": {"a": 9.176, "b": 4.379, "c": 10.553, "beta": 106.26}, "sites": [["K", "2e", 0.1837, 0.25, 0.2258], ["Li", "2e", 0.1178, 0.25, 0.6175], ["Ag", "2e", 0.6151, 0.25, 0.0819], ["I", "2e", 0.1302, 0.25, 0.8798], ["I", "2e", 0.5289, 0.25, 0.7994], ["I", "2e", 0.7968, 0.25, 0.5012]], "relaxed_in": "r²SCAN+rVV10", "starting_structure": "a calculated one from the Alexandria database"}, "ground_state": {"method": "r²SCAN+rVV10", "program": "our DFT code", "energy_above_hull_meV_per_atom": 34, "magnetic_order": "none"}, "notes_on_the_results": {"notes": ["The highest energy at which K 3p holds most of the states is −13.13 eV, and the next band begins 0.90 eV above that.", "The rest of the states lies in shells that aren't named, such as most elements' outer s, or in no orbital, as between the atoms. At the conduction-band bottom it is so large that the named shells are a poor description. Most metals' empty p shells aren't projected on, so their neighbours' counts and shares take in part of that weight."]}, "run_times": {"this_property": ["Our DFT code, r²SCAN+rVV10 single point with density of states (12 atoms, 54 k-points, 546-point k-mesh for the density of states): 65 s on 16 vCPUs (Intel Xeon)."]}}